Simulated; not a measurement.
{"formula": "CaIn5S8", "space_group": "F-43m", "property": "plasma frequency and Fermi velocity", "method": {"name": "r²SCAN+rVV10", "program": "The DFT code and BoltzTraP2 26.3.1", "known_error": "In our tests on 28 metals, its plasma frequencies missed the measured ones by 13% in the median and were mostly too high, most of all in the magnets Fe and FeSn, at 1.7 and 2.6 times the measured."}, "notes": ["BoltzTraP2 interpolated the bands from 35 irreducible k-points. The sums over the Fermi surface are at 300 K, without spin–orbit coupling. The plasma frequency is Drude's, unscreened. All electrons are taken to have one mean free path λ, which isn't calculated. Correlations that make electrons heavier are left out."], "structure": {"cell": {"a": 11.074}, "sites": [["Ca", "4a", 0, 0, 0], ["In", "4c", 0.25, 0.25, 0.25], ["In", "16e", 0.6266, 0.6266, 0.6266], ["S", "16e", 0.3848, 0.3848, 0.3848], ["S", "16e", 0.8625, 0.8625, 0.8625]], "relaxed_in": "r²SCAN+rVV10", "starting_structure": "a calculated one from the Alexandria database"}, "values": {"plasma_frequency_eV": 2.52, "rms_fermi_velocity_1e5_m_per_s": 5.28, "resistivity_times_mean_free_path_1e-16_ohm_m2": 41.8}, "ground_state": {"method": "r²SCAN+rVV10", "program": "dft", "energy_above_hull_meV_per_atom": 73, "magnetic_order": "none"}, "notes_on_the_results": {"notes": ["On their own k-mesh, these sums have 0.21 states per eV and atom at the Fermi level.", "The remaining notes are on the crystal's structure and ground state.", "The ground state's Fermi level lies about 1.6 eV above a gap of about 0.9 eV, with 1 electron between them for every 14 atoms."]}, "run_times": {"this_property": ["r²SCAN+rVV10 single point with band energies (14 atoms, 5×5×5 k-mesh, bands at 16 k-points): 19 s on 4 vCPUs (AMD EPYC).", "r²SCAN+rVV10 single point with band energies, 2 runs (14 atoms, 5×5×5 k-mesh): 10 s (bands at 35 k-points) and 35 s (bands at 320 k-points) on 16 vCPUs (AMD EPYC).", "BoltzTraP2, band interpolation and Boltzmann transport, 2 runs (14 atoms, 4 bands): 2 s (16 irreducible k-points) and 2 s (35 irreducible k-points) on 4 vCPUs (AMD EPYC).", "Together these used 14 vCPU-minutes."]}}